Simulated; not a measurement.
{"formula": "BiCo(PO4)2", "space_group": "P-3m1", "property": "effective masses", "method": {"name": "r²SCAN+U without spin–orbit coupling or phonons, as the bare bands' conductivity masses, averaged over each edge's carriers at 300 K", "program": "The DFT code and BoltzTraP2 26.3.1"}, "notes": ["A carrier's mass is the harmonic mean over directions.", "The distance to the next band is the least at one k-point, among the states within 0.1 eV of the edge.", "The masses are averaged over magnetic domains.", "Spin–orbit coupling on its heavy atoms can change the masses markedly.", "The moments are held in their order, which a real crystal may have lost at 300 K. Another order, even of nearly the same energy, can halve or double a heavy mass.", "These masses can depend strongly on the U, and with the same U two codes differed by a quarter in one of our tests. Real carriers in such a crystal may hop as small polarons, which are left out.", "The remaining notes are on the crystal's structure and ground state.", "In our tests on oxides, the gap in r²SCAN with a U missed measured ones by 0.5 eV on average, and was about as often too wide as too narrow.", "r²SCAN+U can choose the wrong magnetic order, or give one to a crystal that really has none."], "caution": "Some of these results are doubtful; see the notes after them.", "values": {"electron_mass_mₑ": 5.6, "electron_masses_by_direction_mₑ": {"in the ab plane": 4.4, "along c": 12}, "electron_density_of_states_mass_mₑ": 5.2, "effective_density_of_conduction_states_at_300_K_per_cm3": 2.9e+20, "distance_to_the_next_conduction_band_of_its_spin_eV": 0.08, "hole_mass_mₑ": 3.6, "hole_masses_by_direction_mₑ": {"in the ab plane": 3.4, "along c": 4.0}, "hole_density_of_states_mass_mₑ": 5.8, "effective_density_of_valence_states_at_300_K_per_cm3": 3.5e+20, "distance_to_the_next_valence_band_of_its_spin_eV": 0.0}, "structure": {"cell": {"a": 5.119, "c": 6.54}, "sites": [["Bi", "1a", 0, 0, 0], ["Co", "1b", 0, 0, 0.5], ["P", "2d", "1/3", "2/3", 0.23], ["O", "2d", "1/3", "2/3", 0.9971], ["O", "6i", 0.1687, 0.8313, 0.3046]], "relaxed_in": "r²SCAN+U (U = 2.3 eV on Co)", "starting_structure": "a calculated one from the Alexandria database"}, "ground_state": {"method": "r²SCAN+U", "program": "dft", "energy_above_hull_meV_per_atom": 103, "magnetic_order": "antiferromagnetic", "kind_of_order_is_decided_in_this_method": false}, "notes_on_the_results": {"notes": ["The gap of these bands, 1.09 eV, is well under HSE06's, 2.24, but HSE06 can overstate the gaps of such compounds, so either may be the nearer.", "The magnetic cell is twice as large as the crystal's primitive cell. That folds the bands, so the next band can be the same one, brought from another wavevector."], "on_the_method": {"known_error": "We have no test on magnets or on bands as narrow as its electrons' and holes', whose masses depend strongly on the functional and the U, and whose real carriers often hop as small polarons."}}, "run_times": {"this_property": ["r²SCAN+U single point with band energies, 5 runs (24 atoms, 120 k-points, spin-polarised): from 22 s (bands at 56 k-points) to 57 s (bands at 320 k-points) on 16 vCPUs (AMD EPYC), summing to 3.8 min.", "BoltzTraP2, band interpolation and Boltzmann transport (24 atoms, 20 bands, 567 irreducible k-points): 10 s on 4 vCPUs (AMD EPYC).", "Together these used 61 vCPU-minutes."]}}